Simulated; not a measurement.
{"formula": "HfTiMoPt", "space_group": "F-43m", "property": "Bader charges", "method": {"name": "r²SCAN, with Bader's analysis of the density", "program": "our DFT code", "known_error": "In our tests on over 100 crystals, our DFT code's and VASP's mean charges of an element differed by 0.01 e in the median, and by about 0.3 e at most, in perchlorates, where our DFT code's match a calculation with all the electrons."}, "notes": ["A Bader charge is not an oxidation state: in a salt it's usually smaller, and in an alloy it also counts how the atoms share the space.", "Our own script averages the atoms' charges, and gives any maximum of the density on a bond between two like atoms of a non-metal or metalloid to those atoms.", "Electrons between the atoms, as in an electride, count as an atom's unless the density has a maximum there.", "The values leave out spin–orbit coupling."], "structure": {"cell": {"a": 6.427}, "sites": [["Hf", "4a", 0, 0, 0], ["Ti", "4b", 0.5, 0.5, 0.5], ["Mo", "4c", 0.25, 0.25, 0.25], ["Pt", "4d", 0.75, 0.75, 0.75]], "relaxed_in": "r²SCAN", "starting_structure": "a calculated one from the Alexandria database"}, "values": {"mean_charges_e": {"Hf": 1.49, "Ti": 1.39, "Mo": -0.73, "Pt": -2.15}, "mean_basin_volumes_Å3": {"Hf": 12.9, "Ti": 9.9, "Mo": 19.6, "Pt": 23.9}}, "ground_state": {"method": "r²SCAN", "program": "our DFT code", "energy_above_hull_meV_per_atom": 52, "magnetic_order": "none"}, "run_times": {"this_property": ["Our DFT code, r²SCAN single point with Bader charges (4 atoms, 15×15×15 k-mesh): 17 s on 4 vCPUs (AMD EPYC)."]}}